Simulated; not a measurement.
{"formula": "C2H3CuN4", "space_group": "P2_1/c", "property": "electronic permittivity and Born charges", "method": {"name": "HSE06 perturbation theory, with the ions held, on the structure from r²SCAN+rVV10", "program": "dft", "known_error": "In our tests of HSE06 on 19 crystals without moments, the electronic permittivity was typically 2% from the measured one, and at worst 35% too low, but no tested crystal was molecular or hydrogen-bonded."}, "notes": ["The indices and the reflectance, at normal incidence, hold well below the gap and above the vibrations, and the polarisability is by Clausius and Mossotti's relation. A single permittivity is a mean over directions, and the single index and the reflectance follow from the mean electronic permittivity. The principal indices are listed lowest first, and the birefringence is their spread.", "Tensors have x along a and y in the plane of a and b, and a Born tensor is that of the atom at its site's listed position, with a row for each direction of the field. An element's sites are numbered in the structure's order.", "The structure's stability wasn't tested in HSE06.", "The remaining notes are on the crystal's structure and ground state.", "The gap in r²SCAN+rVV10 is typically 20 to 30% too narrow, by our tests."], "values": {"electronic_permittivity": 3.27, "refractive_index": 1.81, "principal_refractive_indices": [1.64, 1.866, 1.906], "birefringence": 0.266, "reflectance_below_the_gap": 0.083, "electronic_polarisability_Å3_per_formula_unit": 9.29, "electronic_permittivity_tensor": [[2.72, 0, -0.17], [0, 3.63, 0], [-0.17, 0, 3.45]], "born_charges_e": [{"site": "Cu", "mean": 0.65, "tensor": [[0.48, -0.02, -0.01], [0.03, 0.75, -0.04], [-0.06, -0.17, 0.73]]}, {"site": "C1", "mean": 0.35, "tensor": [[0.07, 0.17, -0.05], [0.28, 0.92, 0.31], [0.01, 0.3, 0.05]]}, {"site": "C2", "mean": 0.98, "tensor": [[0.64, -0.53, -0.32], [-0.63, 1.45, 0.35], [-0.28, 0.16, 0.84]]}, {"site": "N1", "mean": -0.47, "tensor": [[-0.31, 0.06, -0.03], [0.03, -0.68, -0.31], [-0.09, -0.32, -0.42]]}, {"site": "N2", "mean": -0.59, "tensor": [[-0.42, -0.13, -0.02], [-0.11, -0.83, -0.49], [0.04, 0.07, -0.53]]}, {"site": "N3", "mean": -0.85, "tensor": [[-0.58, -0.2, 0.18], [-0.36, -1.1, 0.29], [0.14, -0.17, -0.89]]}, {"site": "N4", "mean": -0.99, "tensor": [[-0.65, 0.39, 0.14], [0.08, -1.64, -0.45], [-0.05, -0.19, -0.68]]}, {"site": "H1", "mean": 0.19, "tensor": [[0.18, 0.01, 0.03], [-0.01, 0.22, -0.03], [0.07, 0.03, 0.15]]}, {"site": "H2", "mean": 0.35, "tensor": [[0.26, 0.04, 0.01], [-0.14, 0.29, -0.13], [0.15, -0.12, 0.49]]}, {"site": "H3", "mean": 0.4, "tensor": [[0.33, 0.03, 0.07], [-0.13, 0.61, 0.15], [0.07, 0.21, 0.27]]}]}, "structure": {"cell": {"a": 3.427, "b": 10.279, "c": 10.35, "beta": 97.38}, "sites": [["Cu", "4e", 0.1331, 0.1153, 0.3918], ["C", "4e", 0.0484, 0.1209, 0.7762], ["C", "4e", 0.2535, 0.2462, 0.1451], ["N", "4e", 0.0335, 0.0582, 0.6642], ["N", "4e", 0.1651, 0.1457, 0.5772], ["N", "4e", 0.1814, 0.2445, 0.7701], ["N", "4e", 0.3865, 0.134, 0.0929], ["H", "4e", 0.0371, 0.5771, 0.6368], ["H", "4e", 0.472, 0.6529, 0.4853], ["H", "4e", 0.4399, 0.5819, 0.3387]], "relaxed_in": "r²SCAN+rVV10", "starting_structure": "a measured one from the Crystallography Open Database"}, "ground_state": {"method": "r²SCAN+rVV10", "program": "dft", "energy_above_hull_meV_per_atom": 147, "magnetic_order": "none"}, "notes_on_the_results": {"notes": ["Light that passes straight through the layers has indices of 1.864 and 1.906, which differ by 0.041.", "The remaining notes are on the crystal's structure and ground state.", "Its volume ends 7% smaller than in the measured structure from which it began. The calculation leaves out thermal and zero-point expansion."]}, "run_times": {"this_property": ["HSE06 single point (40 atoms, 12 k-points): 13 s on 16 vCPUs (AMD EPYC).", "HSE06 DFPT permittivity and Born charges with their ground state (40 atoms, 12 k-points, further k-points of its own for the field's response): 73 s on 16 vCPUs (AMD EPYC).", "Together these used 23 vCPU-minutes."]}}